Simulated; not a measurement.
{"formula": "BaVO2(PO4)", "space_group": "P2_1/c", "property": "effective masses", "method": {"name": "r²SCAN without spin–orbit coupling or phonons, as the bare bands' conductivity masses, averaged over each edge's carriers at 300 K", "program": "The DFT code and BoltzTraP2 26.3.1"}, "notes": ["A carrier's mass is the harmonic mean over directions.", "The distance to the next band is the least at one k-point, among the states within 0.1 eV of the edge.", "A density-of-states mass gives the effective density of states at 300 K, and can lie under the conductivity mass where a band isn't parabolic.", "Coordinates of k are in the reciprocal axes of the conventional cell.", "The remaining notes are on the crystal's structure and ground state.", "In our tests on thirteen oxides of pentavalent V, the gap in r²SCAN was from 13% narrower than the measured one to 30% wider, and more often wider."], "caution": "Some of these results are doubtful; see the notes after them.", "structure": {"cell": {"a": 5.704, "b": 10.027, "c": 8.69, "beta": 91.11}, "sites": [["Ba", "4e", 0.1497, 0.1903, 0.0865], ["V", "4e", 0.3442, 0.5875, 0.0849], ["P", "4e", 0.3474, 0.6163, 0.7201], ["O", "4e", 0.0975, 0.6296, 0.1601], ["O", "4e", 0.1289, 0.5859, 0.6255], ["O", "4e", 0.2845, 0.6689, 0.884], ["O", "4e", 0.311, 0.0675, 0.516], ["O", "4e", 0.4862, 0.0181, 0.2339], ["O", "4e", 0.4936, 0.2238, 0.8515]], "relaxed_in": "r²SCAN", "starting_structure": "a measured one from the Crystallography Open Database"}, "values": {"electron_mass_mₑ": 13, "electron_masses_by_direction_mₑ": {"along b": 10, "at 38° from the normal to the bc plane": 11, "at 38° from c": 22}, "electron_density_of_states_mass_mₑ": 11, "effective_density_of_conduction_states_at_300_K_per_cm3": 8.7e+20, "conduction_bottom_at": "zone-boundary point k = (0.5, 0, 0)", "distance_to_the_next_conduction_band_eV": 0.0, "hole_mass_mₑ": 4.9, "hole_masses_by_direction_mₑ": {"at 41° from the normal to the ab plane": 2.9, "along b": 6.8, "at 41° from a": 8.0}, "hole_density_of_states_mass_mₑ": 4.4, "effective_density_of_valence_states_at_300_K_per_cm3": 2.3e+20, "valence_top_at": "Γ", "distance_to_the_next_valence_band_eV": 0.0}, "ground_state": {"method": "r²SCAN", "program": "dft", "energy_above_hull_meV_per_atom": 0, "magnetic_order": "none"}, "notes_on_the_results": {"on_the_method": {"known_error": "We have no test on bands as narrow as its electrons' and holes', whose masses depend strongly on the functional, and whose real carriers often hop as small polarons."}}, "run_times": {"this_property": ["r²SCAN single point with band energies, 5 runs (36 atoms, 24 k-points): from 17 s (bands at 42 k-points) to 52 s (bands at 320 k-points) on 16 vCPUs (AMD EPYC), summing to 3.4 min.", "r²SCAN single point with band energies (36 atoms, 24 k-points, bands at 1 k-point): 20 s on 4 vCPUs (AMD EPYC).", "BoltzTraP2, band interpolation and Boltzmann transport (36 atoms, 12 bands, 438 irreducible k-points): 5 s on 4 vCPUs (AMD EPYC).", "Together these used 56 vCPU-minutes."]}}